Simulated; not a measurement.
{"formula": "KYCuBr6", "space_group": "C2", "property": "orbital make-up of the electronic states", "method": {"name": "r²SCAN+U+rVV10 (U = 3 eV on Cu), with Löwdin's projections of the states", "program": "our DFT code", "known_error": "In our tests on eleven compounds of Cr to Ni, VASP's U, which acts on other orbitals than our DFT code's, gave the d states 1 to 9 points more of the valence edge, in one made the lowest empty state another band's, and moved the d states' centre up by up to 0.4 eV and the anion's p down by up to 0.6 in the five where those were compared, while another choice of orbitals often changes a share by 10 to 60% of itself."}, "notes": ["Our DFT code projects the states on free atoms' orbitals, made orthogonal by Löwdin's method, and our own script averages over energy, so counts and shares are approximate.", "A shell's centre is the mean energy of the middle 80% of its filled states, over all its element's atoms, and its marks are the means around their 10% and 90% points. Its count includes its share of the bonds, so a formally empty shell has one too.", "Energies are from the valence-band top, and states are counted down to −12 eV, or −17 for K 3p, Y 4d and Br 4p. A shell may have gaps between its marks, so its centre is a mean and needn't be a level. Weight in a distant band can pull a mark far out, and the centre too.", "The U lowers the filled states of the shell that it acts on and raises the empty ones, so these figures depend on its size.", "The shares of the highest filled and the lowest empty state are means over any states that are degenerate with them. Those within 0.3 eV can differ, since a flatter band nearby can outweigh that state.", "The rest of the states lies in shells that aren't named, such as most elements' outer s, or in no orbital, as between the atoms. Most metals' empty p shells aren't projected on, so their neighbours' counts and shares take in part of that weight.", "The d shell of Y is wide enough to take in part of the neighbours' states, so its weight in the filled states can be too high.", "These states are calculated without spin–orbit coupling, which would split Br 4p.", "The remaining notes are on the crystal's structure and ground state.", "In our tests on five chlorides and bromides, the gap in r²SCAN with a U was up to 1.5 eV too narrow.", "r²SCAN+U+rVV10 can choose the wrong magnetic order, or give one to a crystal that really has none."], "caution": "The crystal's structure or ground state is in some doubt; see the notes after the results.", "values": {"filled_shells": {"K 3p": {"electrons_per_atom": 6.0, "centre_eV": -11.96, "lower_mark_eV": -12.0, "upper_mark_eV": -11.9}, "Y 4d": {"electrons_per_atom": 1.7, "centre_eV": null, "lower_mark_eV": null, "upper_mark_eV": -0.8}, "Cu 3d": {"electrons_per_atom": 9.4, "centre_eV": -3.22, "lower_mark_eV": -4.4, "upper_mark_eV": -1.6}, "Br 4p": {"electrons_per_atom": 5.5, "centre_eV": -1.4, "lower_mark_eV": -3.0, "upper_mark_eV": -0.3}}, "shares_within_0.3_eV_of_the_valence_band_top_percent": {"Br 4p": 92, "Cu 3d": 6, "Y 4d": 1, "the rest": 1}, "shares_within_0.3_eV_of_the_conduction_band_bottom_percent": {"Br 4p": 51, "Cu 3d": 46, "Y 4d": 1, "the rest": 3}, "shares_of_the_highest_filled_state_percent": {"Br 4p": 92, "Cu 3d": 7, "Y 4d": 1, "the rest": 1}, "shares_of_the_lowest_empty_state_percent": {"Br 4p": 49, "Cu 3d": 47, "Y 4d": 1, "the rest": 3}}, "structure": {"cell": {"a": 7.332, "b": 11.415, "c": 7.026, "beta": 95.85}, "sites": [["K", "2a", 0, 0, 0], ["Y", "2b", 0, 0.6611, 0.5], ["Cu", "2b", 0, 0.3122, 0.5], ["Br", "4c", 0.1215, 0.464, 0.7242], ["Br", "4c", 0.1779, 0.1626, 0.69], ["Br", "4c", 0.1928, 0.7975, 0.7643]], "relaxed_in": "r²SCAN+U+rVV10 (U = 3 eV on Cu)", "starting_structure": "a calculated one from the Alexandria database"}, "ground_state": {"method": "r²SCAN+U+rVV10", "program": "our DFT code", "energy_above_hull_meV_per_atom": 56, "magnetic_order": "antiferromagnetic"}, "notes_on_the_results": {"notes": ["Part of Y 4d lies far down, among the s bands, which pull its lower mark down to −13.1 eV, and can pull its centre too, which comes out at −2.89 eV, so neither is given as a value.", "The highest energy at which K 3p holds most of the states is −11.92 eV, and the next band begins 7.00 eV above that.", "The remaining notes are on the crystal's structure and ground state.", "The electrons with a U may settle in several states, and this is the lowest that a search found in this cell."]}, "run_times": {"this_property": ["Our DFT code, r²SCAN+U+rVV10 single point with density of states (18 atoms, 36 k-points, 378-point k-mesh for the density of states, spin-polarised): 8.1 min on 16 vCPUs (Intel Xeon)."]}}